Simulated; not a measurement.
{"formula": "Li2NiPdH6", "space_group": "Fm-3m", "property": "optical response and colour of a metal", "method": {"name": "r²SCAN", "program": "dft", "known_error": "In our tests on 21 metals, its reflectance near 633 nm missed the measured one by 4 percentage points in the median, but by 19 to 28 in copper, TiN and AuAl₂, and in an earlier test by 38 in VN."}, "notes": ["The spectrum is that of independent particles, without local fields or spin–orbit coupling. The free electrons' damping isn't calculated, but taken as 0.1 eV. The transitions between bands are smeared by 0.1 eV, and their lifetimes, which would smooth peaks and dips, are left out.", "A reflectance is a flat surface's at normal incidence, and the colour is that of its mirror reflection in daylight. They and ε are means over polarisations. The film is free-standing and has that mean ε, and the sunlight is AM1.5G. The sphere is far smaller than the wavelength, and a value for a range is a mean over photon energy. The dip is the lowest clear local minimum from 390 to 750 nm, and its place is only rough.", "The lowest plasmon is taken as the first energy at which ε₁ rises through zero with an ε₂ under 2, or under 5 if that zero is sharp. The strongest peak of energy loss can lie far higher."], "values": {"unscreened_plasma_energy_of_free_electrons_eV": 5.71, "lowest_plasmon_eV": 4.29, "interband_onset_eV": null, "width_of_clear_window_above_plasmon_eV": 0.33, "reflectance_percent": {"450 nm": 74, "550 nm": 67, "633 nm": 49, "650 nm": 48}, "permittivity_at_633_nm": {"ε1": -0.67, "ε2": 14}, "dip_in_reflectance": {"wavelength_nm": 670, "reflectance_percent": 47}, "interband_ε2": {"0.5 eV": 83, "0.75 eV": 20, "1 eV": 11, "1.25 eV": 8.2, "1.5 eV": 7.4, "2 eV": 15, "3 eV": 2.9, "5 eV": 1.5}, "plasmonic_quality_−ε1/ε2_at_633_nm": 0.05, "colour_CIELAB": {"L*": 84, "a*": -10, "b*": -8, "C*": 13}, "sunlight_absorbed_by_an_opaque_piece_percent": 29, "daylight_through_a_10_nm_film_percent": 27, "absorption_of_a_small_sphere_in_water_um2_per_um3": {"400 to 700 nm": 27, "700 to 1350 nm": 8.8}, "mean_interband_ε2_from_800_to_2500_nm": 19}, "structure": {"cell": {"a": 6.702}, "sites": [["Li", "8c", 0.25, 0.25, 0.25], ["Ni", "4a", 0, 0, 0], ["Pd", "4b", 0.5, 0.5, 0.5], ["H", "24e", 0.2372, 0, 0]], "relaxed_in": "r²SCAN", "starting_structure": "a calculated one from the Open Quantum Materials Database"}, "ground_state": {"method": "r²SCAN", "program": "dft", "energy_above_hull_meV_per_atom": 7, "magnetic_order": "none"}, "notes_on_the_results": {"notes": ["With the transitions between bands, the lowest plasmon lies at 4.29 eV, where the mean ε₁ rises through zero and ε₂, with the free electrons' part, is 0.87.", "Up to 8 eV, the mean ε₂ of the transitions between bands has local peaks of 88 at 0.5 eV, 19 at 2.1 eV and 3.6 at 5.6 eV. It is already over 1 at 0.3 eV, the lowest energy that is looked at, so no onset is given. But it falls under 1 higher up. Counting only energies below 5 eV, it stays there longest from 4.03 eV, and that stretch ends at 4.62 eV. It stays under 1 from the plasmon up to 4.62 eV, which is a clear window of 0.33 eV.", "Between 0.5 and 5 eV, a small sphere of it in water absorbs with its most prominent peak at 3.46 eV, where its cross-section for each volume is 223 μm² per μm³ and ε is −3.2 + 1.6i. The sphere's plasmon needs ε₁ near −3.5 and a small ε₂.", "The remaining notes are on the crystal's structure and ground state.", "The crystal's relaxation began in space group R-3 with 10 atoms in the primitive cell, and ended within 0.03 Å of the higher symmetry of space group Fm-3m."]}, "run_times": {"this_property": ["r²SCAN single point with independent-particle optics (10 atoms, 9×9×9 k-mesh, 64 bands, k·p interpolation between the k-points): 60 s on 4 vCPUs (Intel Xeon)."]}}